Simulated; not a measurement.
{"formula": "BaCuFeF7", "space_group": "Cc", "property": "band gap and magnetic moments under pressure", "method": {"name": "r²SCAN+U (U = 2.5 eV on Fe), from cells of slightly less and more volume with the shape and atoms relaxed, at 0 K", "program": "dft", "known_error": "In our tests of r²SCAN on nine mostly stiff crystals without moments, the gap's dE/d ln V was on average 1.0 eV from the measured one and its dE/dP 7 meV per GPa, though a soft crystal's error per GPa can be many times that, and those tests say nothing of a magnet's slopes."}, "notes": ["The remaining notes are on the crystal's structure and ground state.", "A real form can lie above another if it is made at high pressure or temperature. DFT can also misrank two forms, as r²SCAN puts rutile above anatase, and hcp Co above bcc.", "r²SCAN+U can choose the wrong magnetic order, or give one to a crystal that really has none."], "caution": "Some of these results are doubtful; see the notes after them.", "values": {"gap_slope_with_pressure_meV_per_GPa": -6.2, "gap_slope_with_log_volume_eV": 0.41, "least_direct_gap_slope_with_log_volume_eV": 0.42, "log_moment_slope_with_log_volume": 0.01, "hydrostatic_bulk_modulus_GPa": 65.1}, "structure": {"cell": {"a": 10.723, "b": 10.044, "c": 5.602, "beta": 119.07}, "sites": [["Ba", "4a", 0, 0.1831, 0], ["Cu", "4a", 0.1891, 0.4039, 0.6271], ["Fe", "4a", 0.3137, 0.1106, 0.8532], ["F", "4a", 0.0093, 0.3182, 0.5206], ["F", "4a", 0.1269, 0.4239, 0.2353], ["F", "4a", 0.1301, 0.046, 0.7508], ["F", "4a", 0.2638, 0.2764, 0.971], ["F", "4a", 0.266, 0.1976, 0.5172], ["F", "4a", 0.3718, 0.4586, 0.7259], ["F", "4a", 0.3728, 0.0463, 0.2291]], "relaxed_in": "r²SCAN+U (U = 2.5 eV on Fe)", "starting_structure": "a calculated one from the Open Quantum Materials Database"}, "ground_state": {"method": "r²SCAN+U", "program": "dft", "energy_above_hull_meV_per_atom": 11, "band_gap_eV": 1.42, "magnetic_order": "antiferromagnetic"}, "notes_on_the_results": {"notes": ["With 2% less and more volume (steps of 0.02 in ln V), and the shape and atoms relaxed, in the same magnetic order, the pressure changes by +1.38 and −1.23 GPa, which is a bulk modulus of 65.1 GPa. Each 1% of volume changes a by 0.27%, b by 0.26% and c by 0.48%, and the angles too.", "The r²SCAN+U gap changes by −8 meV when squeezed and by +9 meV when stretched, so dE/d ln V is 0.41 eV and dE/dP is −6.2 meV per GPa.", "The gap stays direct, so the least direct gap has nearly the same slope.", "The integral of the spin density's size, which is 0.58 μB per atom, changes by −0.02% when squeezed and by +0.02% when stretched, so d ln m/d ln V is 0.01.", "A slope of under 1 eV in the volume is within the method's error, so even its sign is unsure.", "The remaining notes are on the crystal's structure and ground state.", "The crystal lies 11 meV per atom above another structure of this formula, one from the Materials Project in space group C2.", "The crystal has moments on Cu, which has no U, and in our tests on such compounds the gap in r²SCAN+U was typically a third of HSE06's."]}, "run_times": {"this_property": ["r²SCAN+U relaxation in a fixed cell, 9 runs (40 atoms, 84 k-points, spin-polarised): from 93 s (2 steps) to 4.3 min (6 steps) on 16 vCPUs (AMD EPYC), summing to 24 min.", "r²SCAN+U single point with band energies, 3 runs (40 atoms, 84 k-points, spin-polarised): from 2.6 min to 2.9 min (both of those: bands at 73 k-points) on 16 vCPUs (AMD EPYC), summing to 8.3 min.", "Together these used 8.5 vCPU-hours."]}}